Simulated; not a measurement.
{"formula": "Cr4VTe8", "space_group": "P-3m1", "property": "orbital make-up of the electronic states", "method": {"name": "r²SCAN+rVV10, with Löwdin's projections of the states", "program": "our DFT code", "known_error": "In our tests on 61 crystals, our DFT code and VASP agreed within 0.05 eV on a centre and 1 point on a share nine times in ten, but another choice of orbitals often changes a share by 10 to 60% of itself, and typically moves a centre by 0.1 eV, or by 0.3 for an early metal's d and 0.7 for a metal's p."}, "notes": ["Our DFT code projects the states on free atoms' orbitals, made orthogonal by Löwdin's method, and our own script averages over energy, so counts and shares are approximate.", "A shell's centre is the mean energy of the middle 80% of its filled states, over all its element's atoms, and its marks are the means around their 10% and 90% points. Its count includes its share of the bonds, so a formally empty shell has one too.", "Energies are from the Fermi level, and states are counted down to −17 eV. A shell may have gaps between its marks, so its centre is a mean and needn't be a level. Weight in a distant band can pull a mark far out, and the centre too.", "Densities of states are of both spins, and are converged to about 5%, except beside narrow peaks and in dips. Those at the Fermi level are averaged over about 0.1 eV, so beside a steep edge they take in its tail.", "The rest of the states lies in shells that aren't named, such as most elements' outer s, or in no orbital, as between the atoms. Most metals' empty p shells aren't projected on, so their neighbours' counts and shares take in part of that weight.", "These states are calculated without spin–orbit coupling, which would split Te 5p.", "The remaining notes are on the crystal's structure and ground state.", "r²SCAN+rVV10 can give a metal moments that are too large, or that the real one lacks, and can choose the wrong order."], "values": {"filled_shells": {"Cr 3d": {"electrons_per_atom": 4.9, "centre_eV": -2.09, "lower_mark_eV": -4.1, "upper_mark_eV": -0.8}, "V 3d": {"electrons_per_atom": 3.8, "centre_eV": -1.49, "lower_mark_eV": -4.1, "upper_mark_eV": -0.3}, "Te 5s": {"electrons_per_atom": 1.8, "centre_eV": -11.13, "lower_mark_eV": -12.0, "upper_mark_eV": -8.4}, "Te 5p": {"electrons_per_atom": 4.4, "centre_eV": -2.77, "lower_mark_eV": -4.8, "upper_mark_eV": -0.8}}, "states_at_the_fermi_level_per_eV_per_atom": 0.3, "mean_states_per_eV_per_atom_in_ranges_from_the_fermi_level": {"−1.5 to 0 eV": 0.85, "−0.3 to 0 eV": 0.52, "0 to 0.3 eV": 0.3, "0 to 1.5 eV": 0.33}, "shares_at_the_fermi_level_percent": {"Te 5p": 55, "Cr 3d": 24, "V 3d": 15, "Te 5s": 3, "the rest": 4}, "states_at_the_fermi_level_per_eV_per_atom_of_its_element": {"Cr 3d": 0.23, "V 3d": 0.59, "Te 5s": 0.012, "Te 5p": 0.27}}, "structure": {"cell": {"a": 7.85, "c": 6.16}, "sites": [["Cr", "1a", 0, 0, 0], ["Cr", "3f", 0.5, 0, 0.5], ["V", "1b", 0, 0, 0.5], ["Te", "2d", "1/3", "2/3", 0.2579], ["Te", "6i", 0.1682, 0.8318, 0.7505]], "relaxed_in": "r²SCAN+rVV10", "starting_structure": "a calculated one, made by putting other elements into a structure from the Materials Project or the Crystallography Open Database and relaxing it with the learned potential PET-OMat"}, "ground_state": {"method": "r²SCAN+rVV10", "program": "our DFT code", "energy_above_hull_meV_per_atom": 36, "magnetic_order": "ferromagnetic"}, "notes_on_the_results": {"notes": ["Within 1.5 eV of the Fermi level the density of states, per eV and atom and averaged over about 0.1 eV, is highest (1.67) at −1.45 eV. Within 1.5 eV of the Fermi level it is lowest (0.27) at +0.30 eV."]}, "run_times": {"this_property": ["Our DFT code, r²SCAN+rVV10 single point with density of states (13 atoms, 6×6×6 k-mesh, 1,100-point k-mesh for the density of states, spin-polarised): 94 s on 16 vCPUs (AMD EPYC)."]}}